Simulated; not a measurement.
{"formula": "BeI2", "space_group": "I4_1/acd", "property": "relaxed structure and ground state", "method": {"name": "BEEF-vdW", "program": "VASP 6.6.1", "in_general": "The crystal is relaxed with density functional theory in VASP, a plane-wave PAW code, using BEEF-vdW, a nonlocal van der Waals functional that was trained on molecules, solids and surfaces, with spin. DFT starts from a learned potential's guess (PET-MAD or PET-OMat) where that lies near the starting structure, and from the starting structure too where the guess goes far. A few collinear magnetic orders are tried wherever a moment survives, and the relaxation keeps the starting symmetry unless such an order lowers it. All this is at 0 K, for perfectly ordered crystals, without zero-point energy, spin–orbit coupling or a Hubbard U. VASP gives the energies, forces and stresses, and our own optimiser moves the atoms and the cell, with the stress corrected for the finite cutoff.", "caveats": ["Spin–orbit coupling, which is left out, may narrow this gap. In our tests on 207 iodides, pooled over methods from PBE and r²SCAN to hybrids and G₀W₀, it took 0.2 eV off the gap in the median, and up to 0.5."]}, "structure": {"origin_choice": 2, "cell": {"a": 12.978, "c": 21.245}, "sites": [["Be", "32g", 0.0828, 0.1269, 0.3111], ["I", "16d", 0, 0.25, 0.0094], ["I", "16e", 0.1824, 0, 0.25], ["I", "32g", 0.0391, 0.034, 0.876]], "relaxed_in": "BEEF-vdW", "starting_structure": "a measured one from the Crystallography Open Database", "before_relaxation": {"space_group": "I4_1/acd", "origin_choice": 2, "cell": {"a": 12.19, "c": 21.325}, "sites": [["Be", "32g", 0.094, 0.127, 0.3118], ["I", "16d", 0, 0.25, 0.0073], ["I", "16e", 0.2057, 0, 0.25], ["I", "32g", 0.0277, 0.0202, 0.8757]]}}, "values": {"volume_Å3_per_atom": 37.27, "density_g_per_cm3": 3.9, "formation_energy_eV_per_atom": -0.553, "band_gap_eV": 4.26, "least_direct_gap_eV": 4.26, "magnetic_order": "none"}, "measured": ["Measured at an unlisted temperature: a = 12.190 Å and c = 21.325 Å (Zhurnal Neorganicheskoi Khimii 45, 1619, 2000; COD 1526855). The relaxed volume is 12.9% larger. In the measured cell, the relaxed fractional coordinates put every atom within 0.29 Å of its measured place."], "notes_on_the_results": {"notes": ["Relaxed BeI₂: space group I4_1/acd, 48 atoms in the primitive cell, 37.27 Å³ per atom, 3.90 g/cm³", "Neighbours: Be has 4 I (1 at 2.42, 2 at 2.44 and 1 at 2.46 Å) [BeI₄ tetrahedron, angles 102 to 113°]. I1 has 2 Be at 2.44 Å (104° apart). I2 has 2 Be at 2.46 Å (117° apart). I3 has 2 Be at 2.42 and 2.44 Å (105° apart). The shortest Be–Be distance is 3.85 Å.", "Formation energy: −0.553 eV per atom, from hcp Be (space group P6_3/mmc) and solid I₂ (space group Cmce).", "Magnetism: no moments survive from a start with parallel spins.", "Band gap (BEEF-vdW): 4.26 eV, direct, at Γ. Spin–orbit coupling, which is left out, may narrow this gap. In our tests on 207 iodides, pooled over methods from PBE and r²SCAN to hybrids and G₀W₀, it took 0.2 eV off the gap in the median, and up to 0.5."]}, "run_times": {"this_calculation": ["The learned potential PET-MAD, first guess at the structure, which DFT may not use (48 atoms): 15 s on 4 vCPUs (AMD EPYC).", "VASP, BEEF-vdW single point (48 atoms, 4 k-points, spin-polarised, light settings): 5.4 min on 32 vCPUs (AMD EPYC).", "The learned potential PET-OMat, finite-difference Hessian to precondition DFT's relaxation, 2 runs (48 atoms): 10 to 13 s each on 4 vCPUs (AMD EPYC).", "VASP, BEEF-vdW relaxation, 2 runs (48 atoms): 16 min (16 k-points, 3 steps) and 48 min (4 k-points, 9 steps) on 32 vCPUs (AMD EPYC).", "VASP, BEEF-vdW single point with band energies (48 atoms, 2×2×2 k-mesh, bands at 21 k-points): 33 min on 32 vCPUs (AMD EPYC).", "Together these used 55 vCPU-hours."]}}